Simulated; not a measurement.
{"material": "Zr₂Rh on AlGaN₂(0001)", "family": "contacts to nitride semiconductors", "design": {"semiconductor": "AlGaN2", "face": "(0001)", "contact": "Zr2Rh"}, "name": "Zr₂Rh on AlGaN₂(0001)", "semiconductor": "AlGaN2", "semiconductor_face": "(0001)", "contact": "Zr2Rh", "contact_structure": "relaxed from COD 1524522", "contact_space_group": "I4/mcm", "spin": "none, so any magnetic order is left out", "terminating_element": null, "segregated_element": null, "method": "Periodic cells of alternating semiconductor and contact, each with two interfaces and its own orientation of the contact, which takes the strain. The learned potential PET-MAD chose each cell's endings and arrangement. Our DFT code then relaxed all but the semiconductor's middle in r²SCAN (PAW, 480 eV). A barrier joins r²SCAN's Fermi level to the bulk's HSE06 band edges through the electrostatic potential in that middle, with spin–orbit coupling in the valence edge. It is the named face's, and the interface energy is the mean of that face's and the opposite one's. The interface energy is against the bulk semiconductor and the strained contact, whose strain energy is the learned potential's, at the chemical potentials given, which are in the middle of any range that is left free, and against the pure element for any added atoms. That with no reservoir has each cell at the potentials that favour it least, of those that the two crystals allow with the difference between the two mixed elements held as given. A relaxation has settled once its forces are under 0.12 eV/Å and the next step promises under 0.03 eV, or once they are under 0.35 eV/Å and two steps have gained under 0.03 eV.", "check_against_measurements": {"summary": "This method failed its comparison with measurements on such contacts. Against published electron barriers of 13 contacts on GaN and AlN, it was 1.16 eV off (root mean square), though studies of n-type and p-type layers differ by more than that among themselves. Within one study, the difference between two contacts was 1.00 eV off, which is worse than the 0.42 eV of predicting none. AlGaN₂, BN, most compounds and interface energies are unchecked. That comparison came before the search was made to favour stoichiometric faces, and a rerun of most of its cases was still worse than predicting none. The calculated gaps of GaN and AlN are 3.15 and 5.61 eV, against a measured 3.43 (Liu et al., MRS Proceedings) and 6.02 (Physical Review B 82, 075208, 2010). So these values are this method's, and aren't known to be a real contact's.", "properties": {}}, "notes": ["across this face the ordered alloy is a stack of pure planes, and each face is tried with only three of its four endings, so which parent compound's layer the contact meets, and a surplus of up to a plane, needn't be a preference", "on this polar face the barrier is rough, as the potential's slope in the semiconductor's middle is followed in a straight line to the face", "every interface is clean and at 0 K; the search lets the outer 3 to 4 Å of each crystal mix, which for a reactive metal can take up most or all of the contact, as that may be only 11 Å thick", "the search is short and can miss the lowest arrangement, and the barriers have no image lowering or band bending", "the k-mesh is shifted to leave out the zone's centre, so states at a band's very edge aren't sampled; a negative barrier means that the Fermi level lies in the band, and its size is rough", "VASP supplied the band edges' small steps from the k-mesh to the true extrema, and the spin–orbit shift", "the two mixed elements' chemical potentials differ as the energies of formation of AlN and GaN do, or as nearly as the contact allows", "in choosing the cells, any more or less N than a stoichiometric face has was priced at whichever end of the semiconductor's range of chemical potentials favours it least", "AlGaN₂ is an ordered crystal, which stands for the alloy with equal parts", "the search could add or remove outer atoms, so the element that meets the contact needn't be the one that usually ends this face"], "caution": "Some of these results are doubtful; see the notes after them.", "electron_barrier_eV": 1.08, "hole_barrier_eV": 3.11, "hse06_band_gap_eV": 4.18, "interface_energy_J_per_m2": -0.72, "interface_energy_with_no_reservoir_J_per_m2": 0.09, "values_are": "means over the cells", "cells_without_a_result": 0, "barrier_standard_error_eV": 0.29, "barrier_standard_error_is": "from these cells' scatter", "chemical_potentials_against_the_elements_eV": {"Al": -2.6, "Ga": -0.65, "N": -0.65, "Zr": -0.44, "Rh": -0.89}, "cells": [{"contact_face": "(112)", "contact_strains_percent": [2.8, 1.1], "area_angstrom2": 51.4, "formula": "Al24Ga31N60Rh11Zr25", "electron_barrier_eV": 1.37, "hole_barrier_eV": 2.82, "interface_energy_J_per_m2": -0.55, "rough_electron_barrier_at_the_opposite_face_eV": 1.29, "k_mesh": [6, 4, 1], "largest_force_eV_per_angstrom": 0.111, "relaxation_settled": true, "thickest_mixed_layer_angstrom": 1.3, "contact_atoms": 36, "contact_atoms_over_3.6_angstrom_from_the_semiconductors": 20, "structure_from_the_learned_potential": {"lattice_angstrom": [[0.0, 5.448, 0.0], [-9.436, 0.0, 0.0], [2.012, 1.629, 38.353]], "species": ["Rh", "Rh", "Zr", "Zr", "Zr", "Zr", "N", "Rh", "Rh", "Zr", "Zr", "Ga", "Zr", "N", "N", "N", "N", "N", "N", "Ga", "Ga", "Ga", "Ga", "Ga", "Ga", "N", "N", "N", "N", "N", "N", "Al", "Al", "Al", "Al", "Al", "Al", "N", "N", "N", "N", "N", "N", "Ga", "Ga", "Ga", "Ga", "Ga", "Ga", "N", "N", "N", "N", "N", "N", "Al", "Al", "Al", "Al", "Al", "Al", "N", "N", "N", "N", "N", "N", "Ga", "Ga", "Ga", "Ga", "Ga", "Ga", "N", "N", "N", "N", "N", "N", "Al", "Al", "Al", "Al", "Al", "Al", "N", "N", "N", "N", "N", "N", "Ga", "Ga", "Ga", "Ga", "Ga", "Ga", "Al", "Al", "N", "N", "N", "N", "N", "N", "Al", "Al", "Al", "Al", "Ga", "N", "N", "N", "N", "Ga", "Ga", "Ga", "N", "N", "Ga", "Ga", "N", "N", "N", "N", "N", "Zr", "Zr", "Zr", "Zr", "Zr", "Zr", "Rh", "Rh", "Zr", "Zr", "Rh", "Zr", "Zr", "Rh", "Zr", "Zr", "Rh", "Zr", "Zr", "Rh", "Zr", "Zr", "Rh", "Zr", "Zr"], "cartesian_positions_angstrom": [[-5.439, 4.062, -15.53], [-0.697, 3.8, -15.308], [-0.03, 1.103, -15.336], [-6.211, 1.242, -15.366], [-3.063, 5.368, -14.761], [-7.719, 3.785, -13.885], [-6.567, 2.03, -13.382], [-0.564, 5.313, -12.988], [-5.552, 5.297, -13.02], [-1.472, 2.704, -12.769], [-4.709, 2.801, -12.761], [-3.075, 0.046, -12.206], [-7.793, 1.013, -11.994], [-6.334, 0.021, -10.638], [-9.404, 0.011, -10.64], [-1.567, 2.74, -10.588], [-4.719, 2.743, -10.572], [-7.871, 2.619, -10.537], [-3.138, 0.024, -10.308], [-7.876, 4.43, -9.895], [-4.76, 4.554, -9.872], [-1.518, 4.544, -9.866], [-3.14, 1.881, -9.835], [-0.066, 1.809, -9.809], [-6.222, 1.833, -9.791], [-7.862, 4.524, -7.948], [-4.742, 4.539, -7.918], [-1.55, 4.537, -7.912], [-0.01, 1.806, -7.894], [-3.143, 1.846, -7.896], [-6.281, 1.811, -7.885], [-3.146, 0.005, -7.347], [-7.867, 2.718, -7.31], [-9.431, 5.435, -7.308], [-6.296, 5.436, -7.308], [-4.711, 2.737, -7.291], [-1.575, 2.735, -7.292], [-6.297, 5.446, -5.434], [-7.865, 2.727, -5.44], [-3.146, 5.447, -5.454], [-4.721, 2.726, -5.423], [0.004, -0.0, -5.434], [-1.571, 2.724, -5.423], [-7.865, 4.54, -4.747], [-9.435, 1.816, -4.75], [-4.716, 4.545, -4.754], [-6.294, 1.816, -4.751], [-1.576, 4.544, -4.754], [-3.146, 1.812, -4.754], [-7.864, 4.54, -2.798], [-9.436, 1.816, -2.798], [-4.718, 4.54, -2.798], [-6.291, 1.816, -2.798], [-1.573, 4.54, -2.798], [-3.145, 1.816, -2.798], [-6.291, 5.448, -2.226], [-7.864, 2.724, -2.226], [-3.145, 5.448, -2.226], [-4.718, 2.724, -2.226], [0.0, 0.0, -2.226], [-1.573, 2.724, -2.226], [-6.291, 5.448, -0.334], [-7.864, 2.724, -0.334], [-3.145, 5.448, -0.334], [-4.718, 2.724, -0.334], [0.0, 0.0, -0.334], [-1.573, 2.724, -0.334], [-7.864, 4.54, 0.334], [-9.436, 1.816, 0.334], [-4.718, 4.54, 0.334], [-6.291, 1.816, 0.334], [-1.573, 4.54, 0.334], [-3.145, 1.816, 0.334], [-7.864, 4.54, 2.3], [-9.436, 1.816, 2.3], [-4.718, 4.54, 2.3], [-6.291, 1.816, 2.3], [-1.573, 4.54, 2.3], [-3.145, 1.816, 2.3], [-6.291, 5.448, 2.872], [-7.864, 2.724, 2.872], [-3.145, 5.448, 2.872], [-4.718, 2.724, 2.872], [0.0, 0.0, 2.872], [-1.573, 2.724, 2.872], [-6.297, 5.448, 4.779], [-7.866, 2.727, 4.767], [-3.146, 5.444, 4.77], [-4.722, 2.723, 4.773], [-0.002, -0.001, 4.774], [-1.574, 2.72, 4.77], [-7.868, 4.534, 5.428], [-9.434, 1.819, 5.423], [-4.718, 4.541, 5.421], [-6.298, 1.82, 5.426], [-1.575, 4.536, 5.423], [-3.146, 1.813, 5.424], [-1.558, 2.718, 7.942], [-7.881, 2.717, 7.991], [-7.872, 4.529, 7.417], [-1.579, 4.541, 7.401], [-4.715, 4.547, 7.395], [-6.303, 1.828, 7.406], [-3.142, 1.815, 7.399], [-9.426, 1.818, 7.39], [-9.446, 5.461, 7.948], [-4.716, 2.729, 7.934], [-6.292, 5.452, 7.931], [-3.146, 5.451, 7.963], [-9.504, 1.782, 10.69], [-9.454, 5.476, 9.838], [-4.71, 2.733, 9.836], [-6.285, 5.462, 9.828], [-3.145, 5.449, 9.893], [-6.251, 1.808, 10.463], [-3.131, 1.85, 10.47], [-4.742, 4.535, 10.482], [-7.879, 2.724, 9.95], [-1.553, 2.703, 9.835], [-7.873, 4.605, 10.447], [-1.546, 4.501, 10.471], [-6.203, 1.792, 12.447], [-3.101, 1.921, 12.42], [-4.815, 4.523, 12.457], [-7.869, 4.682, 12.407], [-1.456, 4.442, 12.42], [-7.982, 2.703, 12.932], [-1.518, 2.688, 13.668], [-3.113, 5.436, 13.185], [-6.35, 5.474, 13.599], [-4.668, 2.733, 13.518], [-9.47, 5.457, 13.561], [-3.441, 1.201, 15.721], [-8.092, 1.147, 15.572], [-8.805, 3.752, 15.999], [-2.848, 3.892, 16.051], [-5.676, 4.882, 16.111], [-5.837, 2.297, 16.584], [-1.073, 1.155, 16.966], [-8.244, 2.455, 18.24], [-4.257, 5.325, 18.339], [-7.367, 5.271, 18.264], [-3.382, 2.518, 18.276], [-1.074, 3.962, 18.941], [-5.813, 2.649, 19.816], [-3.378, 4.072, 20.59], [-8.922, 1.288, 20.587], [-2.615, 1.373, 20.579], [-8.221, 3.983, 20.614], [-5.841, 5.415, 21.336], [-1.057, 4.224, 22.177]]}, "structure_relaxed_in_r2scan": {"lattice_angstrom": [[0.0, 5.448, 0.0], [-9.436, 0.0, 0.0], [2.057, 1.841, 38.357]], "species": ["Rh", "Rh", "Zr", "Zr", "Zr", "Zr", "N", "Rh", "Rh", "Zr", "Zr", "Ga", "Zr", "N", "N", "N", "N", "N", "N", "Ga", "Ga", "Ga", "Ga", "Ga", "Ga", "N", "N", "N", "N", "N", "N", "Al", "Al", "Al", "Al", "Al", "Al", "N", "N", "N", "N", "N", "N", "Ga", "Ga", "Ga", "Ga", "Ga", "Ga", "N", "N", "N", "N", "N", "N", "Al", "Al", "Al", "Al", "Al", "Al", "N", "N", "N", "N", "N", "N", "Ga", "Ga", "Ga", "Ga", "Ga", "Ga", "N", "N", "N", "N", "N", "N", "Al", "Al", "Al", "Al", "Al", "Al", "N", "N", "N", "N", "N", "N", "Ga", "Ga", "Ga", "Ga", "Ga", "Ga", "Al", "Al", "N", "N", "N", "N", "N", "N", "Al", "Al", "Al", "Al", "Ga", "N", "N", "N", "N", "Ga", "Ga", "Ga", "N", "N", "Ga", "Ga", "N", "N", "N", "N", "N", "Zr", "Zr", "Zr", "Zr", "Zr", "Zr", "Rh", "Rh", "Zr", "Zr", "Rh", "Zr", "Zr", "Rh", "Zr", "Zr", "Rh", "Zr", "Zr", "Rh", "Zr", "Zr", "Rh", "Zr", "Zr"], "cartesian_positions_angstrom": [[-5.446, 3.952, -15.489], [-0.732, 3.772, -15.34], [-0.061, 1.064, -15.332], [-6.273, 1.116, -15.318], [-3.119, 5.361, -14.77], [-7.833, 3.728, -13.891], [-6.574, 2.028, -13.388], [-0.577, 5.235, -12.949], [-5.568, 5.254, -12.979], [-1.493, 2.727, -12.778], [-4.742, 2.792, -12.755], [-3.102, 0.114, -12.213], [-7.836, 0.984, -12.07], [-6.334, 0.026, -10.602], [-9.395, 0.012, -10.591], [-1.569, 2.739, -10.58], [-4.718, 2.744, -10.56], [-7.865, 2.623, -10.517], [-3.138, 0.034, -10.295], [-7.866, 4.438, -9.902], [-4.763, 4.562, -9.89], [-1.52, 4.55, -9.883], [-3.14, 1.887, -9.832], [-0.051, 1.814, -9.818], [-6.24, 1.826, -9.806], [-7.861, 4.529, -7.922], [-4.738, 4.541, -7.902], [-1.55, 4.537, -7.897], [-0.01, 1.811, -7.875], [-3.143, 1.851, -7.871], [-6.28, 1.812, -7.87], [-3.144, 0.006, -7.358], [-7.864, 2.722, -7.319], [-9.43, 5.438, -7.316], [-6.294, 5.438, -7.315], [-4.714, 2.74, -7.297], [-1.573, 2.738, -7.295], [-6.294, 5.448, -5.422], [-7.863, 2.725, -5.427], [-3.144, 5.45, -5.446], [-4.719, 2.728, -5.411], [0.005, -0.0, -5.424], [-1.57, 2.727, -5.41], [-7.863, 4.539, -4.755], [-9.434, 1.816, -4.758], [-4.713, 4.547, -4.761], [-6.291, 1.816, -4.758], [-1.575, 4.546, -4.761], [-3.145, 1.813, -4.761], [-7.864, 4.54, -2.798], [-9.436, 1.816, -2.798], [-4.718, 4.54, -2.798], [-6.291, 1.816, -2.798], [-1.573, 4.54, -2.798], [-3.145, 1.816, -2.798], [-6.291, 5.448, -2.226], [-7.864, 2.724, -2.226], [-3.145, 5.448, -2.226], [-4.718, 2.724, -2.226], [0.0, 0.0, -2.226], [-1.573, 2.724, -2.226], [-6.291, 5.448, -0.334], [-7.864, 2.724, -0.334], [-3.145, 5.448, -0.334], [-4.718, 2.724, -0.334], [0.0, 0.0, -0.334], [-1.573, 2.724, -0.334], [-7.864, 4.54, 0.334], [-9.436, 1.816, 0.334], [-4.718, 4.54, 0.334], [-6.291, 1.816, 0.334], [-1.573, 4.54, 0.334], [-3.145, 1.816, 0.334], [-7.864, 4.54, 2.3], [-9.436, 1.816, 2.3], [-4.718, 4.54, 2.3], [-6.291, 1.816, 2.3], [-1.573, 4.54, 2.3], [-3.145, 1.816, 2.3], [-6.291, 5.448, 2.872], [-7.864, 2.724, 2.872], [-3.145, 5.448, 2.872], [-4.718, 2.724, 2.872], [0.0, 0.0, 2.872], [-1.573, 2.724, 2.872], [-6.295, 5.446, 4.77], [-7.865, 2.724, 4.76], [-3.148, 5.445, 4.761], [-4.721, 2.721, 4.769], [-0.003, -0.003, 4.767], [-1.576, 2.721, 4.767], [-7.869, 4.533, 5.432], [-9.434, 1.816, 5.423], [-4.717, 4.539, 5.427], [-6.299, 1.817, 5.429], [-1.58, 4.538, 5.429], [-3.148, 1.808, 5.429], [-1.569, 2.711, 7.95], [-7.879, 2.716, 8.003], [-7.873, 4.529, 7.399], [-1.585, 4.536, 7.391], [-4.718, 4.537, 7.39], [-6.307, 1.818, 7.393], [-3.15, 1.801, 7.392], [-9.432, 1.816, 7.379], [-9.449, 5.455, 7.951], [-4.723, 2.717, 7.947], [-6.296, 5.445, 7.942], [-3.15, 5.438, 7.992], [-9.509, 1.775, 10.668], [-9.461, 5.464, 9.827], [-4.719, 2.717, 9.832], [-6.294, 5.453, 9.826], [-3.152, 5.429, 9.92], [-6.258, 1.797, 10.504], [-3.138, 1.846, 10.506], [-4.766, 4.513, 10.508], [-7.869, 2.724, 9.934], [-1.568, 2.698, 9.823], [-7.886, 4.601, 10.473], [-1.533, 4.488, 10.506], [-6.233, 1.785, 12.472], [-3.122, 1.911, 12.436], [-4.867, 4.476, 12.459], [-7.933, 4.687, 12.408], [-1.442, 4.384, 12.435], [-8.024, 2.704, 12.896], [-1.54, 2.642, 13.736], [-3.13, 5.386, 13.086], [-6.397, 5.454, 13.61], [-4.69, 2.709, 13.582], [-9.535, 5.419, 13.718], [-3.26, 1.218, 15.705], [-8.066, 1.078, 15.637], [-8.59, 3.672, 15.904], [-2.839, 3.966, 15.992], [-5.617, 4.935, 16.072], [-5.724, 2.298, 16.672], [-0.966, 1.17, 17.115], [-8.184, 2.556, 18.242], [-4.222, 5.343, 18.344], [-7.323, 5.305, 18.278], [-3.311, 2.552, 18.264], [-1.052, 3.972, 19.0], [-5.773, 2.711, 19.858], [-3.337, 4.124, 20.627], [-8.859, 1.374, 20.578], [-2.638, 1.413, 20.619], [-8.231, 4.087, 20.629], [-5.811, 5.475, 21.358], [-1.031, 4.422, 22.193]]}}, {"contact_face": "(100)", "contact_strains_percent": [-3.1, -3.7], "area_angstrom2": 34.3, "formula": "Al16Ga16N36Rh7Zr17", "electron_barrier_eV": 0.79, "hole_barrier_eV": 3.39, "interface_energy_J_per_m2": -0.9, "rough_electron_barrier_at_the_opposite_face_eV": 2.41, "k_mesh": [6, 4, 1], "largest_force_eV_per_angstrom": 0.315, "relaxation_settled": false, "thickest_mixed_layer_angstrom": 5.0, "contact_atoms": 24, "contact_atoms_over_3.6_angstrom_from_the_semiconductors": 7, "structure_from_the_learned_potential": {"lattice_angstrom": [[0.0, 5.448, 0.0], [-6.291, 0.0, 0.0], [0.304, -0.682, 35.832]], "species": ["Rh", "Rh", "N", "N", "Zr", "Zr", "N", "Zr", "Zr", "N", "Ga", "Rh", "Ga", "Ga", "Ga", "N", "N", "N", "N", "Al", "Al", "Al", "Al", "N", "N", "N", "N", "Ga", "Ga", "Ga", "Ga", "N", "N", "N", "N", "Al", "Al", "Al", "Al", "N", "N", "N", "N", "Ga", "Ga", "Ga", "Ga", "N", "N", "N", "N", "Al", "Al", "Al", "Al", "N", "N", "N", "N", "Ga", "Ga", "Ga", "Ga", "Al", "Al", "N", "N", "N", "N", "Al", "Al", "Zr", "N", "N", "Zr", "N", "N", "Zr", "Zr", "Zr", "Rh", "Rh", "Zr", "Zr", "Zr", "Zr", "Rh", "Rh", "Zr", "Zr", "Zr", "Zr"], "cartesian_positions_angstrom": [[-3.843, 1.182, -15.506], [-4.072, 3.899, -15.498], [-1.59, 4.817, -14.024], [-6.365, 2.101, -13.936], [-5.912, 5.42, -13.914], [-2.094, 2.727, -13.879], [-4.195, 4.157, -13.375], [-5.01, 2.617, -12.276], [-2.805, 5.316, -12.265], [-3.008, 1.886, -12.161], [-6.181, 5.362, -11.21], [-3.005, 2.038, -10.04], [-0.33, 1.944, -9.795], [-4.456, 4.211, -9.797], [-1.786, 4.384, -9.767], [-4.7, 4.521, -7.893], [-0.024, 1.82, -7.876], [-3.14, 1.831, -7.901], [-1.566, 4.536, -7.858], [-6.277, 5.441, -7.334], [-4.705, 2.697, -7.323], [-3.143, 0.035, -7.329], [-1.605, 2.714, -7.284], [-3.147, 5.453, -5.436], [-4.723, 2.72, -5.432], [0.005, -0.001, -5.443], [-1.577, 2.725, -5.407], [-4.716, 4.538, -4.767], [-6.291, 1.814, -4.761], [-1.572, 4.546, -4.764], [-3.152, 1.816, -4.756], [-4.718, 4.54, -2.798], [-6.291, 1.816, -2.798], [-1.573, 4.54, -2.798], [-3.145, 1.816, -2.798], [-3.145, 5.448, -2.226], [-4.718, 2.724, -2.226], [0.0, 0.0, -2.226], [-1.573, 2.724, -2.226], [-3.145, 5.448, -0.334], [-4.718, 2.724, -0.334], [0.0, 0.0, -0.334], [-1.573, 2.724, -0.334], [-4.718, 4.54, 0.334], [-6.291, 1.816, 0.334], [-1.573, 4.54, 0.334], [-3.145, 1.816, 0.334], [-4.718, 4.54, 2.3], [-6.291, 1.816, 2.3], [-1.573, 4.54, 2.3], [-3.145, 1.816, 2.3], [-3.145, 5.448, 2.872], [-4.718, 2.724, 2.872], [0.0, 0.0, 2.872], [-1.573, 2.724, 2.872], [-3.17, 5.445, 4.768], [-4.677, 2.712, 4.77], [-0.061, 0.027, 4.705], [-1.564, 2.719, 5.079], [-4.75, 4.535, 5.511], [-6.189, 1.782, 5.352], [-1.599, 4.643, 5.435], [-3.221, 1.744, 5.518], [-1.446, 2.708, 7.364], [-5.819, 5.185, 7.513], [-1.41, 4.561, 7.477], [0.162, 1.749, 7.657], [-3.045, 1.771, 7.605], [-4.556, 4.575, 8.766], [-2.859, 5.431, 8.432], [-4.533, 2.651, 8.452], [-0.36, 1.122, 9.977], [-2.308, 0.052, 10.247], [-4.63, 2.255, 10.32], [-4.358, 4.381, 10.95], [-0.997, 2.544, 11.226], [0.285, -0.036, 11.528], [-2.914, 1.707, 11.493], [-1.431, 4.369, 12.224], [-5.726, 1.774, 12.75], [-3.581, 3.198, 13.76], [-3.454, 0.383, 13.764], [0.53, 4.498, 14.769], [-1.544, 1.792, 14.944], [-4.709, 1.77, 15.954], [-2.578, 4.499, 16.042], [-0.462, 3.141, 17.207], [-0.476, 0.414, 17.209], [-2.573, 1.784, 18.246], [-4.747, 4.522, 18.249], [-1.528, 4.453, 19.631], [0.503, 1.747, 19.717]]}, "structure_relaxed_in_r2scan": {"lattice_angstrom": [[0.0, 5.448, 0.0], [-6.291, 0.0, 0.0], [0.099, -0.697, 35.934]], "species": ["Rh", "Rh", "N", "N", "Zr", "Zr", "N", "Zr", "Zr", "N", "Ga", "Rh", "Ga", "Ga", "Ga", "N", "N", "N", "N", "Al", "Al", "Al", "Al", "N", "N", "N", "N", "Ga", "Ga", "Ga", "Ga", "N", "N", "N", "N", "Al", "Al", "Al", "Al", "N", "N", "N", "N", "Ga", "Ga", "Ga", "Ga", "N", "N", "N", "N", "Al", "Al", "Al", "Al", "N", "N", "N", "N", "Ga", "Ga", "Ga", "Ga", "Al", "Al", "N", "N", "N", "N", "Al", "Al", "Zr", "N", "N", "Zr", "N", "N", "Zr", "Zr", "Zr", "Rh", "Rh", "Zr", "Zr", "Zr", "Zr", "Rh", "Rh", "Zr", "Zr", "Zr", "Zr"], "cartesian_positions_angstrom": [[-3.839, 1.4, -15.604], [-4.029, 4.128, -15.589], [-1.076, 4.348, -15.039], [-6.51, 2.005, -13.899], [-5.911, 5.444, -14.042], [-2.249, 2.768, -13.871], [-4.132, 4.163, -13.421], [-5.144, 2.611, -12.304], [-3.1, 5.352, -12.024], [-3.118, 1.921, -12.145], [-6.234, 5.292, -11.29], [-3.058, 2.096, -10.02], [-0.238, 1.946, -9.803], [-4.452, 4.283, -9.792], [-1.77, 4.371, -9.763], [-4.71, 4.526, -7.881], [-0.021, 1.82, -7.873], [-3.141, 1.832, -7.875], [-1.568, 4.533, -7.841], [-6.284, 5.444, -7.338], [-4.705, 2.703, -7.324], [-3.144, 0.033, -7.333], [-1.603, 2.714, -7.289], [-3.145, 5.453, -5.426], [-4.721, 2.721, -5.418], [0.007, 0.003, -5.432], [-1.57, 2.722, -5.398], [-4.715, 4.539, -4.771], [-6.288, 1.814, -4.763], [-1.57, 4.545, -4.77], [-3.147, 1.816, -4.764], [-4.718, 4.54, -2.798], [-6.291, 1.816, -2.798], [-1.573, 4.54, -2.798], [-3.145, 1.816, -2.798], [-3.145, 5.448, -2.226], [-4.718, 2.724, -2.226], [0.0, 0.0, -2.226], [-1.573, 2.724, -2.226], [-3.145, 5.448, -0.334], [-4.718, 2.724, -0.334], [0.0, 0.0, -0.334], [-1.573, 2.724, -0.334], [-4.718, 4.54, 0.334], [-6.291, 1.816, 0.334], [-1.573, 4.54, 0.334], [-3.145, 1.816, 0.334], [-4.718, 4.54, 2.3], [-6.291, 1.816, 2.3], [-1.573, 4.54, 2.3], [-3.145, 1.816, 2.3], [-3.145, 5.448, 2.872], [-4.718, 2.724, 2.872], [0.0, 0.0, 2.872], [-1.573, 2.724, 2.872], [-3.134, 5.452, 4.743], [-4.729, 2.724, 4.772], [-0.003, 0.009, 4.789], [-1.569, 2.725, 4.791], [-4.698, 4.56, 5.406], [-6.29, 1.819, 5.452], [-1.586, 4.551, 5.444], [-3.154, 1.802, 5.394], [-1.674, 2.724, 7.914], [-6.234, 5.337, 7.985], [-1.586, 4.546, 7.422], [0.012, 1.824, 7.501], [-3.168, 1.774, 7.33], [-4.651, 4.554, 7.354], [-3.13, 5.478, 8.129], [-4.637, 2.775, 7.902], [-0.12, 1.859, 9.99], [-3.233, 0.185, 10.047], [-4.618, 2.897, 9.793], [-4.891, 4.714, 10.963], [-1.02, 3.093, 11.41], [-0.177, 0.496, 11.627], [-3.008, 2.09, 10.873], [-1.752, 4.772, 12.404], [-6.043, 2.096, 12.98], [-3.931, 3.59, 13.448], [-3.78, 0.859, 13.578], [0.311, 4.883, 14.883], [-1.896, 2.186, 14.905], [-4.997, 2.189, 15.973], [-2.887, 4.87, 15.878], [-0.753, 3.526, 17.27], [-0.721, 0.848, 17.322], [-2.954, 2.074, 18.08], [-4.927, 4.832, 18.138], [-1.773, 4.782, 19.386], [0.217, 2.106, 19.904]]}}], "notes_on_the_results": {"notes": ["in cell 2 one or more of the contact's atoms have at least four N neighbours, as in their nitride, which the mixed layer's thickness can miss; the barrier is that of this reacted interface", "in cells 1 and 2 the two interfaces together hold much more N than the semiconductor's formula gives, as the search could add and remove atoms; a real contact with less N to draw on could have another barrier", "the relaxation of cell 2 stopped before it had settled, so those values aren't a fully relaxed interface's", "in 1 of its 2 cells the two crystals have mixed, so the interface isn't abrupt: the barrier there is that of the mixed layer found, and not of the contact's own crystal and face, and the interface energy includes the heat of that reaction, as far as this thin cell and short search let it go", "the search could add or remove atoms at the chemical potentials given, as if from a reservoir, and the interface energy includes what that gained; had the two crystals been their only source, with pure elements left over or the alloy's proportions shifted, the same cells would give 0.09 J/m², or less if those elements reacted in turn"]}, "run_times": ["structure search with the learned potential PET-MAD, 6 runs (72 to 170 atoms): 347 to 628 s each on 16 vCPUs (AMD EPYC, Intel Xeon).", "r²SCAN relaxation in our DFT code, 2 runs (92 to 151 atoms): 404 to 405 s each on 16 vCPUs (AMD EPYC).", "r²SCAN single point in our DFT code (151 atoms): 1,190 s on 16 vCPUs (AMD EPYC).", "r²SCAN single point in our DFT code (92 atoms): 74 s on 16 vCPUs (AMD EPYC)."]}